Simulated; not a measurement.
{"formula": "KCrF3", "space_group": "P4/mmm", "property": "relaxed structure and formation energy", "method": {"name": "r²SCAN+U (U = 1 eV on Cr)", "program": "dft", "known_error": "On oxides and halides with a U in our tests, it missed measured formation enthalpies by 0.03 eV per atom and volumes by 1% on average. Its competing phases and elements may have used any of our builds. Put on one zero, their energies agreed within 0.13 meV per atom in nine of ten, but about one magnetic run in fifty ended in another state."}, "notes": ["A learned potential took the relaxation's first steps, and DFT finished it. No distortion of lower symmetry was looked for, except any that an order of spins or orbitals brings, so the crystal may be unstable against one.", "The hull is built from a list of measured and predicted phases of these elements, in the same method. Most of those were relaxed by a learned potential and then loosely by DFT, which in a few left the potential's cell as it was.", "The energies of the metals with a U, and of O₂, F₂ and Cl₂, each have a shift that is fitted to measured formation enthalpies.", "In our tests on fluorides of Cr and Co, the method favoured the metal's higher valence by about 0.2 eV per metal atom, which bears on the energy above the hull.", "A label such as F1 counts that element's sites, in the structure's order.", "The formation energy is relative to bcc K, Cr's fitted energy and F₂'s fitted energy.", "Its gap is called direct or indirect in the zone of the magnetic cell, which is twice as large as the crystal's primitive cell and folds its bands.", "In our tests on five chlorides and bromides, the gap in r²SCAN with a U was up to 1.5 eV too narrow. We have tested no fluoride, whose gap may be several eV too narrow.", "r²SCAN+U can choose the wrong magnetic order, or give one to a crystal that really has none."], "caution": "Some of these results are doubtful; see the notes after them.", "values": {"formation_energy_eV_per_atom": -2.841, "energy_above_hull_meV_per_atom": 76, "band_gap_eV": 1.71, "gap_is_direct": false, "least_direct_gap_eV": 1.76, "density_g_per_cm3": 3.39, "volume_Å3_per_atom": 14.52, "magnetic_order": "antiferromagnetic", "kind_of_order_is_decided_in_this_method": true, "net_moment_μB_per_formula_unit": 0.0, "dimensions_of_bonding": 3, "is_polar": false, "nearest_neighbours_Å": {"Cr–F": 1.99, "K–F": 2.82}, "neighbours": {"K": "12 F (4 at 2.82 and 8 at 3.03 Å) [KF₁₂ cuboctahedron]", "Cr": "6 F (4 at 1.99 and 2 at 2.28 Å) [CrF₆ octahedron, uneven bonds]", "F1": "2 Cr at 2.28 Å (180° apart) and 4 K at 2.82 Å", "F2": "2 Cr at 1.99 Å (180° apart) and 4 K at 3.03 Å"}, "shortest_distances_of_other_pairs_Å": {"K–Cr": 3.63, "K–K": 3.99, "Cr–Cr": 3.99}, "lowest_mixture_of_other_formulas": [{"formula": "K2CrF5", "space_group": "Pnma", "share_of_atoms": 0.533, "formation_energy_eV_per_atom": -3.136, "structure_is_by_analogy": true}, {"formula": "KCrF4", "space_group": "Pnma", "share_of_atoms": 0.4, "formation_energy_eV_per_atom": -3.113, "structure_is_from": "the Materials Project"}, {"formula": "Cr", "share_of_atoms": 0.067}], "energy_above_that_mixture_meV_per_atom": 76}, "measured": ["Measured at an unlisted temperature, in space group I4/mcm: a = 6.052 Å and c = 8.022 Å (Journal of the American Chemical Society 128, 16435, 2006; COD 4124105). The relaxed volume is 1.1% smaller. The relaxed crystal is more symmetric than the measured one: its cell's shape differs by strains of up to 6.9%, and its atoms are displaced by up to 0.15 Å. The measured crystal has twice as many atoms in its primitive cell.", "Measured on KCrF3 (I4/mcm): volume 14.69 Å³/atom (diffraction)."], "structure": {"cell": {"a": 3.988, "c": 4.566}, "sites": [["K", "1a", 0, 0, 0], ["Cr", "1d", 0.5, 0.5, 0.5], ["F", "1c", 0.5, 0.5, 0], ["F", "2e", 0, 0.5, 0.5]], "relaxed_in": "r²SCAN+U (U = 1 eV on Cr)", "before_relaxation": {"source": "a calculated one from the Materials Project", "space_group": "P4/mmm", "cell": {"a": 4.094, "c": 4.601}, "sites": [["K", "1a", 0, 0, 0], ["Cr", "1d", 0.5, 0.5, 0.5], ["F", "1c", 0.5, 0.5, 0], ["F", "2e", 0, 0.5, 0.5]]}}, "notes_on_the_results": {"notes": ["Through its 6 F, Cr shares corners with 6 Cr (Cr–F–Cr 180°). That count leaves out K.", "Another structure of this formula, a measured one (COD 4124106) in space group C2/m, lies 33 meV per atom below the crystal. That structure has a formation energy of −2.874 eV per atom and 14.6 Å³ per atom, and is listed with 10 atoms in its primitive cell. On its own mesh of k-points, that structure's gap is 1.4 eV in r²SCAN+U (a full calculation may find another magnetic order, and a gap that differs by about 1 eV).", "The lowest calculated mixture of competing phases rests on the fitted energy of Cr, with which that metal's compounds are usually off by 0.1 eV for each of its atoms, and seldom by over 0.3. Alloys and other metal-rich compounds of Cr are left out in r²SCAN+U, and one of them might lower the mixture.", "In rougher runs, whose k-points may differ, another magnetic order lies only 1.5 meV per Cr above the one that is given, and has a gap in r²SCAN+U that is about 0.4 eV narrower.", "Occupations of the d shells' natural orbitals, out of 1 for each spin, with U = 1 eV on Cr: Cr, majority 0.99 × 2, 0.98, 0.96, 0.15 and minority 0.12, 0.08, 0.06, 0.04 × 2.", "The electrons with a U may settle in several states, and this is the lowest that a search found in this cell."]}, "run_times": {"relaxation_and_ground_state": ["The learned potential PET-OMat, first guess at the structure, which DFT may not use (5 atoms): 7 s on 4 vCPUs (Intel Xeon).", "r²SCAN+U single point, 16 runs (spin-polarised): from 6 s (5 atoms, 128 k-points) to 24 s (10 atoms, 576 k-points) on 4 vCPUs (AMD EPYC), summing to 3.3 min.", "r²SCAN+U search for the lowest filling of the orbitals, 2 runs (spin-polarised, light settings): 4 s (5 atoms, 32 k-points) and 5 s (10 atoms, 16 k-points) on 4 vCPUs (AMD EPYC).", "r²SCAN+U relaxation, 2 runs (spin-polarised): 15 s (10 atoms, 75 k-points, 5 steps) and 18 s (5 atoms, 490 k-points, 6 steps) on 4 vCPUs (AMD EPYC).", "r²SCAN+U single point with band energies, 2 runs (10 atoms, 576 k-points, spin-polarised): 10 s (bands at 61 k-points) and 11 s (bands at 29 k-points) on 16 vCPUs (AMD EPYC).", "Together these used 22 vCPU-minutes."]}}